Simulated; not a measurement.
{"formula": "Ta4C3N", "space_group": "Pm-3m", "property": "electric field gradients and quadrupole couplings", "method": {"name": "r²SCAN", "program": "dft", "known_error": "In our tests on 74 crystals, 83 quadrupole couplings of various elements lay typically 10% from the measured ones, and within 25% four times in five, though small ones can be far off."}, "notes": ["The gradients are for atoms at rest. Vzz is the tensor's principal value of largest size. A coupling is the size of eQVzz/h, for the isotope's tabulated quadrupole moment Q (Stone, IAEA, INDC(NDS)-0833, 2021). A site's number counts its element's sites in the structure's order.", "Spin–orbit coupling is left out, which can move the gradients at and beside Ta. In our tests it moved some heavy elements' by next to nothing, and Bi's in Bi₂Se₃ by over half."], "caution": "Some of these results are doubtful; see the notes after them.", "values": {"sites": {"Ta1": {"Vzz_1e21_V_per_m2": 0.0}, "Ta2": {"Vzz_1e21_V_per_m2": 23.5, "asymmetry": 0.0, "Vzz_axis": "along ⟨100⟩ (towards a neighbouring N)", "isotope": "181Ta", "quadrupole_coupling_size_MHz": 1801, "highest_NQR_line_MHz": 386}, "C": {"Vzz_1e21_V_per_m2": 0.13, "asymmetry": 0.0}, "N": {"Vzz_1e21_V_per_m2": 0.0}}}, "structure": {"cell": {"a": 4.445}, "sites": [["Ta", "1a", 0, 0, 0], ["Ta", "3c", 0, 0.5, 0.5], ["C", "3d", 0.5, 0, 0], ["N", "1b", 0.5, 0.5, 0.5]], "relaxed_in": "r²SCAN", "starting_structure": "an ordered model of a disordered alloy, made by putting other elements into a structure from the Materials Project or the Crystallography Open Database and relaxing it with the learned potential PET-OMat"}, "ground_state": {"method": "r²SCAN", "program": "dft", "energy_above_hull_meV_per_atom": 81, "magnetic_order": "none"}, "notes_on_the_results": {"notes": ["By Löwdin's projections, Ta2's d orbitals hold 3.73 electrons, and dxy + dx²−y² − (dxz + dyz)/2 − dz² is +0.12, with z along the axis of Vzz. These counts move charge from anions to cations, so they compare only between sites with like neighbours, and to about 0.03 electron. A positive imbalance makes Vzz more positive, but uneven p orbitals, which aren't counted, often outweigh it.", "At C, a coarser mesh of k-points may change the gradient by up to a quarter, or by 0.04 × 10²¹ V/m² where it is small."]}, "run_times": {"this_property": ["r²SCAN single point with electric field gradients, 2 runs (8 atoms): 6 s (2,000 k-points) and 12 s (4,394 k-points) on 4 vCPUs (AMD EPYC).", "r²SCAN single point (8 atoms, 11×11×11 k-mesh): 7 s on 4 vCPUs (AMD EPYC).", "Together these used 1.7 vCPU-minutes."]}}